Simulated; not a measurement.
{"formula": "Hf2Mn12P7", "space_group": "P-6", "property": "orbital make-up of the electronic states", "method": {"name": "r²SCAN, with Löwdin's projections of the states", "program": "our DFT code", "known_error": "In our tests on 61 crystals, our DFT code and VASP agreed within 0.05 eV on a centre and 1 point on a share nine times in ten, but another choice of orbitals often changes a share by 10 to 60% of itself, and typically moves a centre by 0.1 eV, or by 0.3 for an early metal's d and 0.7 for a metal's p."}, "notes": ["Our DFT code projects the states on free atoms' orbitals, made orthogonal by Löwdin's method, and our own script averages over energy, so counts and shares are approximate.", "A shell's centre is the mean energy of the middle 80% of its filled states, over all its element's atoms, and its marks are the means around their 10% and 90% points. Its count includes its share of the bonds, so a formally empty shell has one too.", "Energies are from the Fermi level, and states are counted down to −12 eV, or −17 for Hf 5d and P 3p. A shell may have gaps between its marks, so its centre is a mean and needn't be a level. Weight in a distant band can pull a mark far out, and the centre too.", "Densities of states are of both spins, and are converged to about 5%, except beside narrow peaks and in dips. Those at the Fermi level are averaged over about 0.1 eV, so beside a steep edge they take in its tail.", "The rest of the states lies in shells that aren't named, such as most elements' outer s, or in no orbital, as between the atoms. Most metals' empty p shells aren't projected on, so their neighbours' counts and shares take in part of that weight.", "These states are calculated without spin–orbit coupling, which would split Hf 5d.", "The remaining notes are on the crystal's structure and ground state.", "r²SCAN can give a metal moments that are too large, or that the real one lacks, and can choose the wrong order.", "r²SCAN's large moments on Mn made several metals' volumes over 5% too large in our tests."], "caution": "The crystal's structure or ground state is in some doubt; see the notes after the results.", "values": {"filled_shells": {"Hf 5d": {"electrons_per_atom": 3.3, "centre_eV": -3.37, "lower_mark_eV": null, "upper_mark_eV": -0.6}, "Mn 3d": {"electrons_per_atom": 5.8, "centre_eV": -2.6, "lower_mark_eV": -5.2, "upper_mark_eV": -0.8}, "P 3p": {"electrons_per_atom": 3.9, "centre_eV": -5.27, "lower_mark_eV": -7.2, "upper_mark_eV": -2.2}}, "states_at_the_fermi_level_per_eV_per_atom": 0.53, "mean_states_per_eV_per_atom_in_ranges_from_the_fermi_level": {"−1.5 to 0 eV": 0.67, "−0.3 to 0 eV": 0.54, "0 to 0.3 eV": 0.5, "0 to 1.5 eV": 0.65}, "shares_at_the_fermi_level_percent": {"Mn 3d": 77, "Hf 5d": 8, "P 3p": 8, "the rest": 7}, "states_at_the_fermi_level_per_eV_per_atom_of_its_element": {"Hf 5d": 0.46, "Mn 3d": 0.71, "P 3p": 0.13}}, "structure": {"cell": {"a": 9.4, "c": 3.524}, "sites": [["Hf", "1a", 0, 0, 0], ["Hf", "1d", "1/3", "2/3", 0.5], ["Mn", "3j", 0.0982, 0.3831, 0], ["Mn", "3j", 0.3855, 0.2197, 0], ["Mn", "3k", 0.0552, 0.7673, 0.5], ["Mn", "3k", 0.5325, 0.1071, 0.5], ["P", "1e", "2/3", "1/3", 0], ["P", "3j", 0.0895, 0.6217, 0], ["P", "3k", 0.2421, 0.0445, 0.5]], "relaxed_in": "r²SCAN", "starting_structure": "a calculated one from the Alexandria database"}, "ground_state": {"method": "r²SCAN", "program": "our DFT code", "energy_above_hull_meV_per_atom": 13, "magnetic_order": "antiferromagnetic", "kind_of_order_is_decided_in_this_method": false}, "notes_on_the_results": {"notes": ["Part of Hf 5d lies far down, among the s bands, which pull its lower mark down to −9.1 eV, so that isn't given as a value.", "Within 1.5 eV of the Fermi level the density of states, per eV and atom and averaged over about 0.1 eV, is highest (1.21) at the lower end of that range. Within 1.5 eV of the Fermi level it is lowest (0.46) at +0.10 eV.", "The remaining notes are on the crystal's structure and ground state.", "The crystal lies 13 meV per atom above another structure of this formula, one from Alexandria in space group P-6, which starts out like this one and relaxes to a lower minimum.", "The magnetic order is undecided, since the lowest states are too close to rank with confidence.", "A non-collinear magnetic order, of which none was calculated, is likely to be lower.", "In its magnetic order, a distortion strains the crystal by up to 0.3% and shifts atoms by up to 0.10 Å, which is averaged out in the structure that is given."]}, "run_times": {"this_property": ["Our DFT code, r²SCAN single point with density of states (42 atoms, 120 k-points, 532-point k-mesh for the density of states, spin-polarised): 18 min on 16 vCPUs (Intel Xeon)."]}}